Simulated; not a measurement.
{"formula": "YZrRh2", "space_group": "P4/mmm", "property": "orbital make-up of the electronic states", "method": {"name": "r²SCAN, with Löwdin's projections of the states", "program": "our DFT code", "known_error": "In our tests on 61 crystals, our DFT code and VASP agreed within 0.05 eV on a centre and 1 point on a share nine times in ten, but another choice of orbitals often changes a share by 10 to 60% of itself, and typically moves a centre by 0.1 eV, or by 0.3 for an early metal's d and 0.7 for a metal's p."}, "notes": ["Our DFT code projects the states on free atoms' orbitals, made orthogonal by Löwdin's method, and our own script averages over energy, so counts and shares are approximate.", "A shell's centre is the mean energy of the middle 80% of its filled states, over all its element's atoms, and its marks are the means around their 10% and 90% points. Its count includes its share of the bonds, so a formally empty shell has one too.", "Energies are from the Fermi level, and states are counted down to −12 eV, or −17 for Y 4d and Zr 4d. A shell may have gaps between its marks, so its centre is a mean and needn't be a level. Weight in a distant band can pull a mark far out, and the centre too.", "Densities of states are of both spins, and are converged to about 5%, except beside narrow peaks and in dips. Those at the Fermi level are averaged over about 0.1 eV, so beside a steep edge they take in its tail.", "The rest of the states lies in shells that aren't named, such as most elements' outer s, or in no orbital, as between the atoms. Most metals' empty p shells aren't projected on, so their neighbours' counts and shares take in part of that weight.", "The d shell of Y is wide enough to take in part of the neighbours' states, so its weight in the filled states and at the Fermi level can be too high."], "caution": "The crystal's structure or ground state is in some doubt; see the notes after the results.", "structure": {"cell": {"a": 4.789, "c": 3.265}, "sites": [["Y", "1a", 0, 0, 0], ["Zr", "1c", 0.5, 0.5, 0], ["Rh", "2e", 0, 0.5, 0.5]], "relaxed_in": "r²SCAN", "starting_structure": "a calculated one from the Alexandria database"}, "values": {"filled_shells": {"Y 4d": {"electrons_per_atom": 2.1, "centre_eV": -2.96, "lower_mark_eV": -4.3, "upper_mark_eV": -0.9}, "Zr 4d": {"electrons_per_atom": 2.8, "centre_eV": -2.81, "lower_mark_eV": -4.3, "upper_mark_eV": -0.5}, "Rh 4d": {"electrons_per_atom": 8.4, "centre_eV": -2.9, "lower_mark_eV": -4.1, "upper_mark_eV": -1.6}}, "states_at_the_fermi_level_per_eV_per_atom": 0.72, "mean_states_per_eV_per_atom_in_ranges_from_the_fermi_level": {"−1.5 to 0 eV": 0.46, "−0.3 to 0 eV": 0.65, "0 to 0.3 eV": 0.78, "0 to 1.5 eV": 1.05}, "shares_at_the_fermi_level_percent": {"Rh 4d": 42, "Zr 4d": 32, "Y 4d": 12, "the rest": 14}, "states_at_the_fermi_level_per_eV_per_atom_of_its_element": {"Y 4d": 0.35, "Zr 4d": 0.92, "Rh 4d": 0.6}}, "ground_state": {"method": "r²SCAN", "program": "our DFT code", "energy_above_hull_meV_per_atom": 67, "magnetic_order": "none"}, "notes_on_the_results": {"notes": ["Within 1.5 eV of the Fermi level the density of states, per eV and atom and averaged over about 0.1 eV, is highest (1.34) at +1.20 eV. Within 1.5 eV of the Fermi level it is lowest (0.30) at −0.85 eV.", "The remaining notes are on the crystal's structure and ground state.", "Another structure of this formula, one from Alexandria in space group P4/mmm too but with its atoms arranged differently, lies 50 meV per atom below the crystal."]}, "run_times": {"this_property": ["Our DFT code, r²SCAN single point with density of states (4 atoms, 704 k-points, 3,920-point k-mesh for the density of states): 33 s on 4 vCPUs (Intel Xeon)."]}}